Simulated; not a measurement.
{"formula": "Bi25FeO39", "space_group": "R3", "property": "a calculation that gave no result", "of": {"calculation": "a search for hops corrected by DFT", "settings": {"ion": "Fe", "by": "interstitial", "directions": 1}}, "method": {"name": "a search for hops corrected by DFT, for the crystal as relaxed in r²SCAN+U (U = 2.5 eV on Fe)", "program": "UPET 0.3.1, and the DFT code"}, "notes": ["The remaining notes are on the crystal's structure and ground state.", "In our tests on oxides, the gap in r²SCAN with a U missed measured ones by 0.5 eV on average, and was about as often too wide as too narrow.", "With spin–orbit coupling a gap in r²SCAN+U is usually too narrow, so it needn't be nearer the real one than the gap without.", "r²SCAN+U can choose the wrong magnetic order, or give one to a crystal that really has none."], "caution": "The crystal's structure or ground state is in some doubt; see the notes after the results.", "structure": {"cell": {"a": 14.561, "c": 17.54}, "sites": [["Bi", "3a", 0, 0, 0], ["Bi", "9b", 0.0084, 0.8551, 0.1896], ["Bi", "9b", 0.0155, 0.8599, 0.6834], ["Bi", "9b", 0.038, 0.7694, 0.4642], ["Bi", "9b", 0.0394, 0.768, 0.9648], ["Bi", "9b", 0.1174, 0.3996, 0.7286], ["Bi", "9b", 0.1194, 0.3915, 0.2329], ["Bi", "9b", 0.1655, 0.4795, 0.5186], ["Bi", "9b", 0.1743, 0.0192, 0.3621], ["Fe", "3a", 0, 0, 0.5227], ["O", "3a", 0, 0, 0.215], ["O", "3a", 0, 0, 0.4151], ["O", "3a", 0, 0, 0.7155], ["O", "9b", 0.007, 0.3867, 0.1555], ["O", "9b", 0.0384, 0.6926, 0.7293], ["O", "9b", 0.0409, 0.6936, 0.2299], ["O", "9b", 0.0482, 0.2172, 0.7246], ["O", "9b", 0.0494, 0.3319, 0.9863], ["O", "9b", 0.0491, 0.2131, 0.2226], ["O", "9b", 0.0657, 0.1417, 0.06], ["O", "9b", 0.0576, 0.1389, 0.5645], ["O", "9b", 0.174, 0.7078, 0.9776], ["O", "9b", 0.1744, 0.7141, 0.4743], ["O", "9b", 0.2049, 0.4099, 0.1251], ["O", "9b", 0.2095, 0.7895, 0.6258]], "relaxed_in": "r²SCAN+U (U = 2.5 eV on Fe)", "starting_structure": "a calculated one from the Materials Project"}, "ground_state": {"method": "r²SCAN+U", "program": "dft", "energy_above_hull_meV_per_atom": 7, "magnetic_order": "ferromagnetic", "kind_of_order_is_decided_in_this_method": false}, "notes_on_the_results": {"notes": ["No barrier is given for interstitial Fe, since DFT didn't settle the saddle in 10 steps from the learned potential's structure. The search ran in the learned potential PET-OMat, in a supercell of 65 atoms that repeats every 10.2 Å, with the crystal's lattice held. The interstitial is made by adding Fe³⁺, against a uniform background charge. A real interstitial may take a lower charge than that. As the potential relaxes it in this supercell, without DFT, the interstitial can rest in several forms. Form A is at (0.00, 0.00, 0.81), with 4 O at 2.03 Å and 7 Bi at 2.95 to 3.36 Å. Form B, which is 0.03 eV higher, is at (0.15, 0.29, 0.58), with 4 O at 1.93 to 2.17 Å and 5 Bi at 2.77 to 3.15 Å. Form C, which is 0.05 eV higher, is at (0.00, 0.02, 0.32), with 4 O at 1.91 to 2.14 Å and 5 Bi at 2.73 to 3.18 Å. Form D, which is 0.09 eV higher, is at (0.38, 0.19, 0.43), with 5 O at 2.01 to 2.19 Å and 6 Bi at 2.86 to 3.16 Å. Form E, which is 0.21 eV higher, is at (0.06, 0.61, 0.47), with 4 O at 1.92 to 2.11 Å. Form F, which is 0.36 eV higher, is at (0.21, 0.29, 0.31), with 4 O at 2.01 to 2.06 Å and 6 Bi at 2.97 to 3.09 Å. Form H, which is 0.43 eV higher, is at (0.30, 0.42, 0.55), with 3 O at 1.90 to 1.94 Å and 3 Bi at 2.80 to 3.07 Å (1 atom of Bi has moved 1.0 Å). Form J, which is 0.48 eV higher, is at (0.35, 0.20, 0.55), with 3 O at 1.89 to 1.96 Å and 3 Bi at 2.79 to 3.03 Å (1 atom of Bi has moved 1.0 Å). Form K, which is 0.52 eV higher, is at (0.20, 0.33, 0.71), with 3 O at 1.92 Å and 3 Bi at 2.79 to 3.03 Å. Form M, which is 0.71 eV higher, is at (0.18, 0.14, 0.53), with 3 O at 1.92 to 2.03 Å, 1 more O at 2.28 Å, 3 Bi at 2.76 to 2.94 Å and 1 Fe at 2.70 Å. Form G is 0.43 eV higher, I is 0.48 eV higher, L is 0.55 eV higher, N is 0.71 eV higher, O is 0.75 eV higher, P is 0.78 eV higher, Q is 0.79 eV higher, R is 0.79 eV higher, S is 0.86 eV higher, T is 1.04 eV higher and U is 1.05 eV higher. In r²SCAN+U, form D is the lowest, and form A is 0.20 eV higher, form C is 0.52 eV higher, form B is 0.55 eV higher and form K is 1.35 eV higher. Energies are counted from the interstitial's lowest form, and the potential's values, in the same supercell, are in brackets. Those values, all of the potential's other figures below and the lengths of the hops come from structures that the potential relaxed and DFT didn't. The potential's figures are counted from its own lowest form, which it puts 0.09 eV below the one that is lowest in r²SCAN+U. The interstitial's hops calculated in r²SCAN+U are one from form B to form K, of 2.41 Å, with its saddle at 1.51 eV (0.64); one from form B to form H, of 2.14 Å, at 1.51 eV (0.61); one from form E to form H, of 1.77 Å, at 1.89 eV (0.52); one from form E to form K, of 2.02 Å, at 2.15 eV (0.59). DFT's steps broke off before they had settled the saddle at 2.15 eV and the saddle at 1.51 eV, so each of those energies is only the last step's, and is no result. The potential's own energies, on structures that it relaxed and DFT didn't, give 0.64 eV in this supercell. Taken as they stand, DFT's give a path along c at 2.15 eV. That figure comes from a run that broke down, so it is no result. For such a defect a potential can be much farther from DFT than for a simple ion in a salt. In the supercell the potential has 0.64 eV for the saddle that limits its own easiest path, and on the same structures, with no atom moved, a second potential, MACE-MPA-0, has 0.93 eV.", "The remaining notes are on the crystal's structure and ground state.", "The magnetic order is undecided, since the lowest states are too close to rank with confidence. The spins lie 10.2 Å or more apart and hardly couple, so they would be paramagnetic at all but the lowest temperatures.", "The ground state's band edges weren't searched for again with spin–orbit coupling, so its gap with that may be too wide."]}, "run_times": {"this_calculation": ["The learned potential PET-OMat, relaxations and nudged elastic bands for an interstitial's hops, then single points of the smaller cell in MACE-MPA-0 (66 atoms, at least 58 paths, minima and saddles relaxed again with 261 atoms): 4.1 h on 16 vCPUs (Intel Xeon).", "The learned potential PET-OMat, finite-difference Hessian to precondition DFT's steps, 9 runs (66 atoms): 27 to 31 s each on 4 vCPUs (Intel Xeon), summing to 4.4 min.", "r²SCAN+U single point, 66 runs (66 atoms, 1 k-point, spin-polarised, charged cell): 56 s to 1.8 min each on 4 vCPUs (Intel Xeon), summing to 84 min.", "Together these used 71 vCPU-hours."]}}